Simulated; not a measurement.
{"formula": "Cd2ZnTe3", "space_group": "Cc", "property": "point defect", "of": {"defect": "Li on Cd's site", "site": ["Cd", "4a", 0, 0.0845, 0]}, "method": {"name": "r²SCAN+rVV10 supercell at one k-point, searched from several starting structures in PBEsol, corrected for its size, and set against HSE06's band edges", "program": "VASP 6.6.1, with our DFT code for the band edges and the permittivity, and pydefect 0.10.1 for the correction", "known_error": "Twenty-four acceptors' levels were 0.26 eV from measured ones on average, and mostly too deep; formation energies were 0.5 eV off for Schottky and Frenkel pairs, nearly all in halides, and a like calculation of neutral oxygen vacancies was 0.8 eV off."}, "notes": ["Only the nearest neighbours are listed, so longer bonds may be left out.", "The remaining notes are on the crystal's structure and ground state.", "The gap in r²SCAN+rVV10 is typically 20 to 30% too narrow, by our tests.", "With spin–orbit coupling a gap in r²SCAN+rVV10 is usually too narrow, so it needn't be nearer the real one than the gap without."], "caution": "Some of these results are doubtful; see the notes after them.", "values": {"host_band_gap_eV": 1.76, "stable_charges": [0, -1], "transition_levels": [{"charges": "0/-1", "above_valence_band_eV": 0.05, "below_conduction_band_eV": 1.71, "kind": "shallow acceptor"}], "formation_energy_with_fermi_level_at_valence_band_top_eV": {"+1": 1.61, "0": 0.91, "-1": 0.96}, "formation_energy_with_fermi_level_in_mid_gap_eV": 0.08, "growth_for_these_energies": {"favours_the_defect": "most", "chemical_potentials_from_elements_at_0_K_eV": {"Li": -1.77, "Cd": -1.03}, "in_equilibrium_with": ["elemental Te", "solid CdTe from the Materials Project", "solid Li₂Te from the Materials Project"]}}, "structure": {"cell": {"a": 7.791, "b": 13.542, "c": 7.771, "beta": 109.16}, "sites": [["Cd", "4a", 0, 0.0845, 0], ["Cd", "4a", 0.0022, 0.2542, 0.4994], ["Zn", "4a", 0.0006, 0.4203, 0.9987], ["Te", "4a", 0.1166, 0.4253, 0.3602], ["Te", "4a", 0.1208, 0.2601, 0.8823], ["Te", "4a", 0.1423, 0.0843, 0.3832]], "relaxed_in": "r²SCAN+rVV10", "starting_structure": "a calculated one from the Alexandria database"}, "ground_state": {"method": "r²SCAN+rVV10", "program": "our DFT code", "energy_above_hull_meV_per_atom": 4, "magnetic_order": "none"}, "notes_on_the_results": {"notes": ["Charges from +1 to −1 were calculated, in a supercell of 48 atoms whose images lie 11.9 Å apart. There, at one mean-value k-point, away from Γ, VASP relaxed ten defect structures with PBEsol, and then, with r²SCAN+rVV10, the best at each charge that the defect held. A relaxation stops, often at its first step in the second functional, once it is predicted to gain under 4 meV more in the first or 8 meV in the second, and that gain is counted. One that runs out of steps may have up to 50 meV left. The size correction (after Kumagai and Oba) uses a static permittivity of 10.5 to 10.6 by axis. Of two sites it is on the one that is lowest at a charge of −1, by 0.01 eV in PBEsol. Its other charges were started only there, and on another site its levels may differ.", "Aligned by the mean electrostatic potential, HSE06's valence-band top lies 0.23 eV below r²SCAN+rVV10's, and its conduction-band bottom 0.20 eV above r²SCAN+rVV10's, whose gap is 1.33 eV with the supercell's settings. These values leave out spin–orbit coupling, which narrows the ground state's gap by 0.26 eV. Unless it is said below, a deep level stays put while those edges move, so its depth changes by that edge's shift.", "The level (0/−1) is shallow: no deeper state of its hole was found by a search that began in PBEsol, and a hydrogen-like model with a calculated band mass of 0.44 free-electron masses binds it by roughly 0.054 eV. No positive state was found to be stable in the gap (though the crossing (+1/−1) lies only 0.32 eV inside the valence band).", "At a charge of −1, it has 4 Te at 2.72 to 2.74 Å, where Cd had 4 Te at 2.82 Å.", "At a charge of +1 it or the atoms near it can rearrange, but the best such structure that was found misses being stable by 0.70 eV where it comes nearest: it has 4 Te at 2.60 to 2.76 Å, where Cd had 4 Te at 2.82 Å, and lies 0.7 Å off the site, and 2 Te atoms have moved 0.8 to 1.0 Å towards the defect's site, and two Te have formed a bond of 2.83 Å.", "These energies put the crystal 4 meV per atom above its competing phases of other formulas, which is within the functional's error, so it is taken as level with them, which narrows the chemical potentials' range or fixes them.", "With the Fermi level less than 0.80 eV below the conduction-band bottom its energy is below zero, so it would form until it had pushed the Fermi level back."]}, "run_times": {"this_property": ["Our DFT code, r²SCAN single point, 2 runs (12 atoms): 16 s (3×3×3 k-mesh) and 49 s (108 k-points) on 4 vCPUs (AMD EPYC).", "Our DFT code, r²SCAN single point with band energies (12 atoms, 3×3×3 k-mesh, bands at 80 k-points): 20 s on 16 vCPUs (AMD EPYC).", "Our DFT code, r²SCAN single point with band energies, 2 runs (12 atoms): 19 s (3×3×3 k-mesh, bands at 5 k-points) and 30 s (60 k-points, bands at 4 k-points) on 4 vCPUs.", "Our DFT code, HSE06 single point (12 atoms, 36 k-points): 2.8 min on 16 vCPUs (AMD EPYC).", "Our DFT code, r²SCAN DFPT Γ-point phonons, permittivity and Born charges with their ground state (12 atoms, 4×4×4 k-mesh, 6×6×6 k-mesh for the density and further k-points of its own for the field's response): 3.5 min on 16 vCPUs (AMD EPYC).", "pydefect, finite-size charge corrections, 9 runs: 2 to 6 s each on 4 vCPUs (AMD EPYC), summing to 32 s.", "Its runs, timed or not, include those on the perfect crystal, and any on an element, but not those behind its hull of competing phases."]}}